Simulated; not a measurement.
{"formula": "Gd2ZnO4", "space_group": "C2/m", "property": "orbital make-up of the electronic states", "method": {"name": "r²SCAN, with Löwdin's projections of the states", "program": "our DFT code", "known_error": "In our tests on 61 crystals, our DFT code and VASP agreed within 0.05 eV on a centre and 1 point on a share nine times in ten, but another choice of orbitals often changes a share by 10 to 60% of itself, and typically moves a centre by 0.1 eV, or by 0.3 for an early metal's d and 0.7 for a metal's p."}, "notes": ["Our DFT code projects the states on free atoms' orbitals, made orthogonal by Löwdin's method, and our own script averages over energy, so counts and shares are approximate.", "A shell's centre is the mean energy of the middle 80% of its filled states, over all its element's atoms, and its marks are the means around their 10% and 90% points. Its count includes its share of the bonds, so a formally empty shell has one too.", "What a shell has below the lowest energy that is counted, as in the 2s bands of N, O and F, is left out, so its count can be short.", "In our tests against measurement (in arXiv:1505.05245 and arXiv:2007.11150), r²SCAN put the d states of Zn and Cd 1.6 to 3.2 eV too high.", "r²SCAN puts Gd's filled 4f states about 3 eV too high, and its empty ones too low.", "Energies are from the valence-band top, and states are counted down to −12 eV, or −17 for Zn 3d. A shell may have gaps between its marks, so its centre is a mean and needn't be a level. Weight in a distant band can pull a mark far out, and the centre too.", "The shares of the highest filled and the lowest empty state are means over any states that are degenerate with them. Those within 0.3 eV can differ, since a flatter band nearby can outweigh that state.", "The d shell of Gd is wide enough to take in part of the neighbours' states, so its weight in the filled states can be too high.", "These states are calculated without spin–orbit coupling, which would split Gd 4f.", "The remaining notes are on the crystal's structure and ground state.", "The gap in r²SCAN is typically 20 to 30% too narrow, by our tests.", "r²SCAN can choose the wrong magnetic order, or give one to a crystal that really has none."], "caution": "Some of these results are doubtful; see the notes after them.", "values": {"filled_shells": {"Gd 5d": {"electrons_per_atom": 1.2, "centre_eV": -2.42, "lower_mark_eV": -4.0, "upper_mark_eV": -0.9}, "Gd 4f": {"electrons_per_atom": 7.1, "centre_eV": -2.07, "lower_mark_eV": -2.5, "upper_mark_eV": -1.3}, "Zn 3d": {"electrons_per_atom": 9.9, "centre_eV": -5.09, "lower_mark_eV": -5.5, "upper_mark_eV": -3.2}, "O 2p": {"electrons_per_atom": 5.0, "centre_eV": -1.79, "lower_mark_eV": -3.8, "upper_mark_eV": -0.4}}, "shares_within_0.3_eV_of_the_valence_band_top_percent": {"O 2p": 82, "Gd 4f": 7, "Zn 3d": 5, "Gd 5d": 2, "the rest": 3}, "shares_within_0.3_eV_of_the_conduction_band_bottom_percent": {"O 2p": 9, "Gd 5d": 5, "Gd 4f": 5, "Zn 3d": 2, "the rest": 79}, "shares_of_the_highest_filled_state_percent": {"O 2p": 83, "Zn 3d": 6, "Gd 4f": 5, "Gd 5d": 3, "the rest": 3}, "shares_of_the_lowest_empty_state_percent": {"O 2p": 7, "Gd 5d": 5, "Gd 4f": 4, "Zn 3d": 2, "the rest": 82}}, "structure": {"cell": {"a": 13.507, "b": 3.605, "c": 9.823, "beta": 120.53}, "sites": [["Gd", "4i", 0.1136, 0, 0.4515], ["Gd", "4i", 0.3444, 0, 0.1867], ["Zn", "4i", 0.3458, 0, 0.7865], ["O", "4i", 0.0796, 0, 0.6546], ["O", "4i", 0.2551, 0, 0.3655], ["O", "4i", 0.2966, 0, 0.9298], ["O", "4i", 0.4525, 0, 0.7212]], "relaxed_in": "r²SCAN", "starting_structure": "a guess, made by putting other elements into another crystal's structure, and relaxing or resizing it with learned potentials"}, "ground_state": {"method": "r²SCAN", "program": "our DFT code", "energy_above_hull_meV_per_atom": 53, "magnetic_order": "antiferromagnetic", "kind_of_order_is_decided_in_this_method": false}, "notes_on_the_results": {"notes": ["The rest of the states lies in shells that aren't named, such as most elements' outer s, or in no orbital, as between the atoms. At the conduction-band bottom it is so large that the named shells are a poor description. Most metals' empty p shells aren't projected on, so their neighbours' counts and shares take in part of that weight.", "The remaining notes are on the crystal's structure and ground state.", "The magnetic order is undecided, since the lowest states are too close to rank with confidence."]}, "run_times": {"this_property": ["Our DFT code, r²SCAN single point with density of states (28 atoms, 63 k-points, 450-point k-mesh for the density of states, spin-polarised): 2.3 min on 16 vCPUs (AMD EPYC)."]}}